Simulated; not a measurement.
{"formula": "AuGeAs", "space_group": "C2", "property": "point defect", "of": {"defect": "interstitial H"}, "method": {"name": "DD-RSH-CAM supercell at one k-point, with the atoms held where r²SCAN left them after a search in PBEsol, and corrected for its size", "program": "VASP 6.6.1, with our DFT code for the band gap and the permittivities, and pydefect 0.10.1 for the correction", "known_error": "Hydrogen's levels were 0.13 eV from measured ones on average in eight semiconductors."}, "notes": ["Charges from +3 to −1 were calculated, in a supercell of 48 atoms whose images lie 9.8 Å apart. There, at one mean-value k-point, away from Γ, VASP relaxed 17 defect structures with PBEsol, and then, with r²SCAN, the best at each charge that the defect held. A relaxation stops, often at its first step in the second functional, once it is predicted to gain under 4 meV more in the first or 8 meV in the second, and that gain is counted. One that runs out of steps may have up to 50 meV left. The size correction (after Kumagai and Oba) uses a static permittivity of 16 to 35 by axis.", "VASP then ran DD-RSH-CAM on three of the defect's structures and on the perfect cell, with the atoms held. Those are the states that were stable in r²SCAN or might become so, and the hybrid hasn't tested any other charge. The valence-band top is the perfect cell's highest level, moved by r²SCAN's step from its k-point to the true top, and the gap of 0.3 eV is DD-RSH-CAM's by our DFT code. These values leave out spin–orbit coupling, which hardly changes the ground state's gap. DD-RSH-CAM's share of exact exchange falls from 100% at short range to 4% at long range, which is the inverse of the crystal's electronic permittivity, and is half way between at 0.4 Å. Where a band edge is made of d levels whose shell isn't full, DD-RSH-CAM's gap can be far too wide: by 1 to 3 eV in the monoxides from MnO to NiO (Liu et al., 2020, J. Phys.: Condens. Matter 32, 015502). In our tests it is 0.7 eV too wide in TiO₂, whose shell is empty, and in LiCoO₂, whose cobalt has no moment, it is 6.5 eV where HSE06 gives 4.2.", "Only its likeliest places were calculated, so a lower one may have been missed. Only the nearest neighbours are listed, so longer bonds may be left out.", "A shallow level's depth isn't the hybrid's own, since the model takes its mass and permittivity from the study in r²SCAN."], "caution": "The crystal's structure or ground state is in some doubt; see the notes after the results.", "values": {"host_band_gap_eV": 0.26, "stable_charges": [1, 0], "transition_levels": [{"charges": "+1/0", "above_valence_band_eV": 0.26, "below_conduction_band_eV": 0.0, "kind": "shallow donor"}]}, "structure": {"cell": {"a": 7.51, "b": 6.267, "c": 6.338, "beta": 118.85}, "sites": [["Au", "4c", 0.2486, 0, 0.2468], ["Ge", "4c", 0.1858, 0.3693, 0.0791], ["As", "4c", 0.1853, 0.1255, 0.5851]], "relaxed_in": "r²SCAN", "starting_structure": "a calculated one from the Materials Project"}, "ground_state": {"method": "r²SCAN", "program": "our DFT code", "energy_above_hull_meV_per_atom": 36, "magnetic_order": "none"}, "notes_on_the_results": {"notes": ["As the Fermi level rises through the gap, the defect's charge goes from +1 to 0. (+1/0) is shallow: no deeper state of its electron was found, and a hydrogen-like model with a calculated band mass of 0.16 free-electron masses binds it by under 0.01 eV. No negative state was found to be stable in the gap.", "Counting from the valence-band top, the study from r²SCAN's energies, in HSE06's gap of 0.5 eV, has (+1/0) shallow, under 0.01 eV from the conduction-band bottom by a hydrogen-like model.", "At a charge of +1, it has 2 Ge at 1.69 Å.", "These further numbers aren't settled. Another state at a charge of 0 isn't counted, since some of the charge is in a band. If it is counted, then by DD-RSH-CAM's own states, at +1 and 0, (+1/0) lies 0.18 eV inside the conduction band. The energy of so spread an electron depends on the cell. At its one k-point, the perfect crystal's lowest empty level lies 0.36 eV above the conduction-band bottom, and the electron gains up to 0.08 eV by exchange with itself.", "The remaining notes are on the crystal's structure and ground state.", "The crystal lies 36 meV per atom above another structure of this formula, one from our own calculations in space group Cc.", "In r²SCAN, a gap as narrow as this crystal's is often half the real one, or less."]}, "run_times": {"this_property": ["Our DFT code, r²SCAN DFPT permittivity and Born charges with their ground state (6 atoms, 300 k-points, 1,690-point k-mesh for the density and further k-points of its own for the field's response): 3.1 min on 16 vCPUs (AMD EPYC).", "Our DFT code, RPA@r²SCAN dielectric matrix at one q-point with its ground state (6 atoms, 4 k-points, 1,173 empty bands, 150 eV screening cutoff): 21 s on 16 vCPUs (AMD EPYC).", "Our DFT code, DD-RSH-CAM single point (6 atoms, 147 k-points): 2.2 min on 16 vCPUs (AMD EPYC).", "Our DFT code, DD-RSH-CAM's screened stand-in single point with band energies, 4 runs (6 atoms, 147 k-points): from 2.8 min (bands at 9 k-points) to 4.1 min (bands at 17 k-points) on 16 vCPUs (AMD EPYC), summing to 14 min.", "Our DFT code, r²SCAN single point (6 atoms, 75 k-points): 8 s on 4 vCPUs (AMD EPYC).", "Our DFT code, HSE06 single point with band energies, 4 runs (6 atoms, 147 k-points): from 3.0 min (bands at 9 k-points) to 5.5 min (bands at 17 k-points) on 16 vCPUs (AMD EPYC), summing to 18 min.", "Our DFT code, r²SCAN single point with band energies (6 atoms, 144 k-points, bands at 4 k-points): 12 s on 4 vCPUs (AMD EPYC).", "Our DFT code, r²SCAN DFPT Γ-point phonons, permittivity and Born charges with their ground state (6 atoms, 300 k-points, 1,690-point k-mesh for the density and further k-points of its own for the field's response): 3.8 min on 16 vCPUs (AMD EPYC).", "pydefect, finite-size charge corrections, 18 runs: 2 to 3 s each on 4 vCPUs, summing to 37 s.", "Its runs, timed or not, include those on the perfect crystal, and the semilocal search for the defect's structures."]}}